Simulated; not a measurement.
{"formula": "Y3Ni4Cu2", "space_group": "C2/m", "property": "orbital make-up of the electronic states", "method": {"name": "r²SCAN, with Löwdin's projections of the states", "program": "our DFT code", "known_error": "In our tests on 61 crystals, our DFT code and VASP agreed within 0.05 eV on a centre and 1 point on a share nine times in ten, but another choice of orbitals often changes a share by 10 to 60% of itself, and typically moves a centre by 0.1 eV, or by 0.3 for an early metal's d and 0.7 for a metal's p."}, "notes": ["Our DFT code projects the states on free atoms' orbitals, made orthogonal by Löwdin's method, and our own script averages over energy, so counts and shares are approximate.", "A shell's centre is the mean energy of the middle 80% of its filled states, over all its element's atoms, and its marks are the means around their 10% and 90% points. Its count includes its share of the bonds, so a formally empty shell has one too.", "Energies are from the Fermi level, and states are counted down to −12 eV, or −17 for Y 4d. A shell may have gaps between its marks, so its centre is a mean and needn't be a level. Weight in a distant band can pull a mark far out, and the centre too.", "Densities of states are of both spins, and are converged to about 5%, except beside narrow peaks and in dips. Those at the Fermi level are averaged over about 0.1 eV, so beside a steep edge they take in its tail.", "The rest of the states lies in shells that aren't named, such as most elements' outer s, or in no orbital, as between the atoms. Most metals' empty p shells aren't projected on, so their neighbours' counts and shares take in part of that weight.", "The d shell of Y is wide enough to take in part of the neighbours' states, so its weight in the filled states and at the Fermi level can be too high."], "values": {"filled_shells": {"Y 4d": {"electrons_per_atom": 2.2, "centre_eV": -2.32, "lower_mark_eV": -4.5, "upper_mark_eV": -0.3}, "Ni 3d": {"electrons_per_atom": 8.9, "centre_eV": -1.84, "lower_mark_eV": -3.3, "upper_mark_eV": -0.9}, "Cu 3d": {"electrons_per_atom": 9.7, "centre_eV": -3.21, "lower_mark_eV": -4.0, "upper_mark_eV": -1.7}}, "states_at_the_fermi_level_per_eV_per_atom": 0.57, "mean_states_per_eV_per_atom_in_ranges_from_the_fermi_level": {"−1.5 to 0 eV": 1.26, "−0.3 to 0 eV": 0.64, "0 to 0.3 eV": 0.58, "0 to 1.5 eV": 0.71}, "shares_at_the_fermi_level_percent": {"Y 4d": 43, "Ni 3d": 30, "Cu 3d": 5, "the rest": 22}, "states_at_the_fermi_level_per_eV_per_atom_of_its_element": {"Y 4d": 0.74, "Ni 3d": 0.38, "Cu 3d": 0.12}}, "structure": {"cell": {"a": 9.49, "b": 4.085, "c": 8.002, "beta": 100.94}, "sites": [["Y", "2a", 0, 0, 0], ["Y", "4i", 0.3797, 0, 0.6258], ["Ni", "4i", 0.0879, 0, 0.6338], ["Ni", "4i", 0.2676, 0, 0.9199], ["Cu", "4i", 0.3095, 0, 0.229]], "relaxed_in": "r²SCAN", "starting_structure": "a calculated one from the Alexandria database"}, "ground_state": {"method": "r²SCAN", "program": "our DFT code", "energy_above_hull_meV_per_atom": 15, "magnetic_order": "none"}, "notes_on_the_results": {"notes": ["Within 1.5 eV of the Fermi level the density of states, per eV and atom and averaged over about 0.1 eV, is highest (2.28) at −1.25 eV. It stays above half of that from −2.73 to −0.88 eV, which reaches beyond those 1.5 eV. Within 1.5 eV of the Fermi level it is lowest (0.55) at +0.10 eV."]}, "run_times": {"this_property": ["Our DFT code, r²SCAN single point with density of states (9 atoms, 500 k-points, 2,916-point k-mesh for the density of states): 97 s on 16 vCPUs (Intel Xeon)."]}}